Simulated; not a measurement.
{"formula": "AgCuZnSnTe4", "space_group": "I-4", "property": "Seebeck coefficient against doping and temperature", "of": {"carriers": "holes"}, "method": {"name": "Boltzmann equation at a constant relaxation time, on r²SCAN's bands with spin–orbit coupling and without rVV10", "program": "The DFT code and BoltzTraP2 26.3.1", "known_error": "In our tests on six undoped semimetals at 300 K, it had the wrong sign in four, and missed the measured coefficients by 9 to 177 μV/K. In later tests with the DFT code on ScAs and WSi₂, whose bands overlap by over 1 eV, it had the right signs, and missed their small coefficients by up to 7 μV/K. Our only test on a doped crystal whose bands overlap by over 0.1 eV in r²SCAN was Cu₃SbSe₄, which is really a semiconductor, and there it missed measured coefficients by up to 340 μV/K."}, "notes": ["BoltzTraP2 interpolated the bands from 571 k-points that symmetry leaves distinct, and misses further points near the edges by about 1 meV.", "Each mass is that of one parabolic band with as many holes and the same conductivity or Seebeck coefficient. Those are of the holes alone, and count the undoped crystal's own among them.", "The values without an axis are for grains of all orientations side by side.", "While one sign of carrier conducts, the coefficient depends on how the relaxation time changes with energy, and not on its length. The second set of values has scattering in proportion to the density of states, which in doped crystals missed measurements by more, nearly always falling short, and sometimes had the wrong sign. Among undoped semimetals it had the measured sign in CoSi, NbP, NbAs, TaAs and ScAs, but on r²SCAN's bands not in Fe₂VAl.", "Doping only moves the Fermi level in the static crystal's bands, which is crude at 10²¹ per cm³. Phonon drag and polarons are left out, and whether the crystal can be so doped or so heated isn't calculated.", "The remaining notes are on the crystal's structure and ground state.", "r²SCAN+rVV10 puts Cu's and Ag's filled d levels too high, so such a compound's gap is typically 0.6 to 1.1 eV too narrow, and can close."], "caution": "Some of these results are doubtful; see the notes after them.", "values": {"net_doping_per_cm3": [1e+18, 1e+19, 1e+20, 1e+21], "seebeck_coefficient_microvolt_per_K": {"300 K": [-16, -9, 48, 33], "600 K": [-24, -16, 55, 68], "900 K": [-20, -14, 44, 99]}, "seebeck_coefficient_with_scattering_by_density_of_states_microvolt_per_K": {"300 K": [-51, -46, 12, 4], "600 K": [-51, -49, -18, 10], "900 K": [-41, -40, -28, 15]}, "seebeck_coefficient_by_axis_microvolt_per_K": {"a": {"300 K": [-24, -16, 45, 34], "600 K": [-38, -30, 46, 70], "900 K": [-40, -34, 28, 101]}, "c": {"300 K": [2, 9, 54, 33], "600 K": [12, 19, 75, 65], "900 K": [36, 41, 84, 93]}}, "conductivity_over_relaxation_time_1e18_per_ohm_m_s": {"300 K": [5.3, 5.2, 6.3, 41], "600 K": [7.5, 7.5, 8.1, 40], "900 K": [11, 11, 11, 39]}, "conductivity_over_relaxation_time_by_axis_1e18_per_ohm_m_s": {"a": {"300 K": [5.6, 5.5, 6.4, 41], "600 K": [8.2, 8.0, 8.3, 40], "900 K": [12, 12, 12, 40]}, "c": {"300 K": [4.6, 4.6, 6.2, 40], "600 K": [6.2, 6.3, 7.6, 39], "900 K": [8.4, 8.4, 9.5, 37]}}, "undoped_seebeck_coefficient_microvolt_per_K": {"300 K": -17, "600 K": -25, "900 K": -21}, "undoped_seebeck_coefficient_with_scattering_by_density_of_states_microvolt_per_K": {"300 K": -51, "600 K": -51, "900 K": -41}, "undoped_seebeck_coefficient_by_axis_microvolt_per_K": {"a": {"300 K": -24, "600 K": -39, "900 K": -41}, "c": {"300 K": 1, "600 K": 11, "900 K": 36}}, "undoped_conductivity_over_relaxation_time_1e18_per_ohm_m_s": {"300 K": 5.3, "600 K": 7.5, "900 K": 11}, "undoped_conductivity_over_relaxation_time_by_axis_1e18_per_ohm_m_s": {"a": {"300 K": 5.6, "600 K": 8.2, "900 K": 12}, "c": {"300 K": 4.6, "600 K": 6.2, "900 K": 8.4}}, "undoped_carriers_of_each_sign_per_cm3": {"300 K": 3.2e+19, "600 K": 5.2e+19, "900 K": 8.5e+19}, "fermi_level_below_the_valence_band_top_eV": {"300 K": [0.06, 0.07, 0.13, 0.42], "600 K": [0.05, 0.06, 0.12, 0.41], "900 K": [0.05, 0.05, 0.1, 0.39]}, "conductivity_mass_in_electron_masses": {"300 K": [0.51, 0.52, 0.55, 0.69], "600 K": [0.56, 0.56, 0.58, 0.71], "900 K": [0.6, 0.6, 0.62, 0.73]}, "seebeck_mass_in_electron_masses": {"300 K": [0.61, 0.62, 0.68, 1.1], "600 K": [0.7, 0.71, 0.76, 1.2], "900 K": [0.83, 0.83, 0.86, 1.2]}, "highest_power_factor_over_relaxation_time_1e10_W_per_m_K2_s": {"300 K": 4.5, "600 K": 18, "900 K": 38}, "doping_at_that_power_factor_per_cm3": {"300 K": 1e+21, "600 K": 1e+21, "900 K": 1e+21}, "seebeck_coefficient_at_that_power_factor_microvolt_per_K": {"300 K": 33, "600 K": 68, "900 K": 99}, "with_a_coefficient_of_at_least_100_microvolt_per_K": {"highest_power_factor_over_relaxation_time_1e10_W_per_m_K2_s": {"900 K": 37}, "doping_at_that_power_factor_per_cm3": {"900 K": 9e+20}, "seebeck_coefficient_at_that_power_factor_microvolt_per_K": {"900 K": 101}}, "overlap_of_these_bands_eV": 0.15}, "structure": {"cell": {"a": 6.198, "c": 12.423}, "sites": [["Ag", "2a", 0, 0, 0], ["Cu", "2b", 0, 0, 0.5], ["Zn", "2c", 0, 0.5, 0.25], ["Sn", "2d", 0, 0.5, 0.75], ["Te", "8g", 0.2263, 0.2468, 0.3807]], "relaxed_in": "r²SCAN+rVV10", "starting_structure": "a calculated one from the Open Quantum Materials Database"}, "ground_state": {"method": "r²SCAN+rVV10", "program": "dft", "energy_above_hull_meV_per_atom": 26, "magnetic_order": "none"}, "notes_on_the_results": {"notes": ["The undoped crystal's own electrons and holes change the coefficient by 10 μV/K or more up to 10²⁰ per cm³ at 300 K, up to 10²⁰ at 600 K and up to 10²⁰ at 900 K, and the second set's often at heavier doping and lower temperature too. Those values, of which some even have their sign reversed, hang on the overlap, and on giving electrons and holes the same relaxation time. r²SCAN can close a real gap. HSE06 gives these bands a gap of 0.24 eV.", "The bands have an overlap of 0.15 eV, against a gap or overlap of under 0.05 eV without spin–orbit coupling. A narrow gap or an overlap can change much with the method, and these results with it.", "Within 0.3 eV of their top, the valence bands have maxima at a point near k = (0, 0, 0.08) (2 valleys) and at Γ (one valley, 0.19 eV lower). Here k is in the reciprocal axes of the conventional cell. Valleys with a barrier of under 15 meV between them count as one.", "If the real crystal has a gap, even HSE06 may leave it too narrow or closed, since the structure was relaxed without one, which can move the bonds that set it.", "The undoped values hang on the overlap, and the coefficient above all on the assumption that electrons and holes have the same relaxation time.", "The highest power factor is sought among the dopings of 10¹⁷ to 10²¹ per cm³ that give the coefficient the carriers' own sign, and leave the Fermi level within 0.5 eV of the overlap. At 300, 600 and 900 K it is still rising at one of those limits. At 300, 600 and 900 K its coefficient is under 100 μV/K in size, so the carriers' own conduction of heat would leave a poor thermoelectric."]}, "run_times": {"this_property": ["r²SCAN single point, 2 runs (8 atoms): 9 s (36 k-points) and 49 s (432 k-points) on 4 vCPUs (Intel Xeon).", "r²SCAN single point with band energies, 2 runs (8 atoms, 200 k-points): 33 s (bands at 18 k-points) and 54 s (bands at 143 k-points) on 4 vCPUs (Intel Xeon).", "r²SCAN single point with band energies (8 atoms, 200 k-points, bands at 476 k-points): 4 s on one H100 GPU.", "r²SCAN+SOC single point with band energies, 4 runs (8 atoms, 245 k-points): from 36 s (bands at 26 k-points) to 2.0 min (bands at 260 k-points) on 16 vCPUs (AMD EPYC), summing to 5.5 min.", "BoltzTraP2, band interpolation and Boltzmann transport (8 atoms, 8 bands, 571 irreducible k-points): 10 s on 4 vCPUs (Intel Xeon).", "BoltzTraP2, band interpolation and search for valleys (8 atoms, 8 bands, 571 irreducible k-points): 13 s on 4 vCPUs (Intel Xeon).", "Together these used 99 vCPU-minutes and 4 s of an H100."]}}